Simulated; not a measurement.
{"material": "A free film of wurtzite (P6₃mc) AlN with (0001) faces, 7 layers of cations thick, in a 2×2 cell, at its crystal's own lattice, with 3 × (OH⁻ added on the polarisation's positive face and H⁺ added on its negative one) in the cell, doped with 1 × (1 Sc for Al) in the cell", "series": ["A free film of a compound in the phase wurtzite (P6₃mc) with (0001) faces, 7 layers of cations thick, in a 2×2 cell, at its crystal's own lattice, with 3 × (OH⁻ added on the polarisation's positive face and H⁺ added on its negative one) in the cell, doped with 1 × (1 Sc for the host's cation) in the cell. What changes is the compound.", "A free film of wurtzite (P6₃mc) AlN with (0001) faces, 7 layers of cations thick, in a 2×2 cell, at its crystal's own lattice, with 3 × (OH⁻ added on the polarisation's positive face and H⁺ added on its negative one) in the cell, doped with 1 × (a dopant's neutral group) in the cell. What changes is the dopant."], "method": "Plane-wave PAW DFT in VASP 6.6.1, with static nuclei and a 600 eV cutoff, on a neutral periodic film of Al27ScN28H6O3 with 14 Å of vacuum and a dipole correction. It was cut from the crystal's r²SCAN+rVV10 structure (indexed on a cell of 3.102, 3.102 and 4.970 Å at 90.0°, 90.0° and 120.0°), with a face of 6.203 × 6.203 Å at 60.0°. Energies are on a 3×3 k-mesh. Levels are on a 2×2 one with Γ, which can miss a band's edge, and so are HSE06's energies, as differences from r²SCAN+rVV10's. One-shot HSE06 is HSE06's energy and levels on r²SCAN+rVV10's orbitals, without self-consistency. There is no vibrational energy, substrate or electrode. The cell has 28 cation sites, 4 in each layer, so the dopants aren't dilute. At each depth the learned potential PET-MAD, with an electrostatic term of ours, searched their sites and surroundings, from the undoped film's r²SCAN+rVV10 structure. The dopants stay in the named layers of cations, or for an anion beside them, and anything that only balances their charge may lie about a layer further. The middle is only 3 layers under a face's, so it isn't the bulk. The faces' water and hydroxyls start as in the undoped film. Their protons may move, and their O may be replaced or taken, but they weren't otherwise searched again. A vacancy is the undoped film's site that ends empty, so one at an adsorbed water's or hydroxyl's place means that this has filled the vacancy in the lattice. r²SCAN+rVV10 relaxed the lowest few, with every atom free and steps from PET-MAD, and the other functionals' values are single points on the lowest that keeps the phase, or failing that the lowest. For the solution energy the undoped film takes up 1 cation of rock-salt ScN and gives off 1 cation of wurtzite AlN. By our own mark, a doped film keeps its phase if the bonds of the half of its cations that lie furthest from the dopants are, as vectors, within 0.16 Å of the undoped film's on average.", "known_errors": ["r²SCAN+rVV10's segregation energies, against 4 estimated from annealed surfaces (Y in ZrO2 and Al2O3, Ca in MgO and Mg in Al2O3): 143% off on average (our mark is 50%), and 3 are too large in size; 4 of 4 have the right sign. This missed our marks. Their trends across dopants, and the solution energies, are unchecked.", "The crystals' ionisation energies in HSE06, one-shot or self-consistent, against 9 from photoemission on oxides and GaN: 7% off on average (our mark is 10%), and 3 are too large in size; the changes between them are 71% off (mark 50%), and 24 of 27 go the right way. This missed our marks.", "A search with twice the effort, from another seed, found a lower form, by over 0.05 eV a cell, in 3 of 35 of the dopants' depths that keep their phase. The largest gain was 1.05 eV a cell, or 70% of their mean solution energy.", "With hydrogen on the faces, the levels depend on which of several nearly tied arrangements is lowest. In 33 of our first 94 watered films with several forms, those within 0.1 eV of each other differed by over 0.5 eV in the vacuum's step, and by up to 1.9 eV, or 30% of an ionisation energy.", "In PBEsol, Quantum ESPRESSO's energies for each area differ from VASP's by 1.1% on average, in 82 of our bare films.", "On average over the 39 of our bare AlN films that had both, one-shot HSE06 differs from self-consistent HSE06 by 0.2% in the energy for each area, +0.12 eV (+1.9%) in the ionisation energy and +0.01 eV (+0.3%) in the gap.", "A dopant's own empty level may be further off. One-shot gaps are wider than self-consistent ones by 10% in TiO2, 32% in CeO2, and within 5% of them in our other compounds that had both.", "A doped film often has several nearly tied forms, and which is lowest can change the vacuum's step by 1 eV, or as much as its whole size."], "doubts": ["Some of these results are doubtful; see the notes after them."], "thickness_at_the_crystal's_density_nm": 1.74, "the_polarisation's_positive_face": "top", "segregation_energy_eV_per_Sc": {"about": "The film's energy with the dopants there, over that with them in its middle.", "in the top layer": {"r²SCAN+rVV10": -2.001, "r²SCAN": -2.01, "PBEsol": -1.666, "LDA": -1.63, "one-shot HSE06": -2.024, "methods_agree_on_the_sign": "yes"}, "in the bottom layer": {"r²SCAN+rVV10": 0.132, "r²SCAN": 0.123, "PBEsol": 0.107, "LDA": 0.12, "one-shot HSE06": 0.089, "methods_agree_on_the_sign": "yes"}}, "about_the_edges": "Against the vacuum beside each face. The film's own edges are its last filled and first empty levels, wherever in the film they lie.", "the_undoped_film's_own_edges_eV": {"r²SCAN+rVV10": {"top": {"ionisation_energy": 5.37, "electron_affinity": 2.67}, "bottom": {"ionisation_energy": 3.49, "electron_affinity": 0.79}, "gap": 2.7}, "one-shot HSE06": {"top": {"ionisation_energy": 6.02, "electron_affinity": 2.7}, "bottom": {"ionisation_energy": 4.14, "electron_affinity": 0.82}, "gap": 3.32}}, "about_the_sites": "Coordinations are Hoppe's effective ones, with their weighted bond lengths, and charges are Bader's.", "with_the_dopants": {"in the top layer": {"search": "PET-MAD relaxed 352 starts, of which 0 left the phase, and r²SCAN+rVV10 relaxed 3. Of PET-MAD's starts, 4 came from the forms that like dopants or hosts take. The others ended +0.04 and +0.32 eV from this one.", "r²SCAN+rVV10_change_in_the_bonds_far_from_them_A": 0.0, "that_change_in_each_layer_from_the_top_A": [0.62, 0.14, 0.04, 0.01, 0.0, 0.0, 0.0], "solution_energy_eV_per_Sc": {"r²SCAN+rVV10": -0.53, "r²SCAN": -0.573, "PBEsol": -0.237, "LDA": -0.246, "one-shot HSE06": -0.599, "methods_agree_on_the_sign": "yes"}, "change_from_the_undoped_film_in_the_top's_vacuum_over_the_bottom's_eV": {"r²SCAN+rVV10": 0.04, "r²SCAN": 0.05, "PBEsol": 0.06, "LDA": 0.07}, "the_film's_own_edges_eV": {"r²SCAN+rVV10": {"top": {"ionisation_energy": 5.28, "electron_affinity": 2.71}, "bottom": {"ionisation_energy": 3.36, "electron_affinity": 0.79}, "gap": 2.57}, "one-shot HSE06": {"top": {"ionisation_energy": 5.88, "electron_affinity": 2.74}, "bottom": {"ionisation_energy": 3.96, "electron_affinity": 0.82}, "gap": 3.14}}, "r²SCAN+rVV10_sites": [{"what": "Sc", "depth_under_the_top_layer_A": -0.17, "coordination": 5.1, "bond_A": 2.214, "bader_charge_e": 2.02}]}, "in the middle": {"search": "PET-MAD relaxed 175 starts, of which 0 left the phase, and r²SCAN+rVV10 relaxed 2. Of PET-MAD's starts, 1 came from the forms that like dopants or hosts take. The others ended +0.03 eV from this one.", "r²SCAN+rVV10_change_in_the_bonds_far_from_them_A": 0.01, "that_change_in_each_layer_from_the_top_A": [0.01, 0.02, 0.05, 0.08, 0.04, 0.01, 0.0], "solution_energy_eV_per_Sc": {"r²SCAN+rVV10": 1.47, "r²SCAN": 1.436, "PBEsol": 1.429, "LDA": 1.384, "one-shot HSE06": 1.425, "methods_agree_on_the_sign": "yes"}, "change_from_the_undoped_film_in_the_top's_vacuum_over_the_bottom's_eV": {"r²SCAN+rVV10": -0.07, "r²SCAN": -0.07, "PBEsol": -0.07, "LDA": -0.07}, "the_film's_own_edges_eV": {"r²SCAN+rVV10": {"top": {"ionisation_energy": 5.38, "electron_affinity": 2.59}, "bottom": {"ionisation_energy": 3.58, "electron_affinity": 0.78}, "gap": 2.79}, "one-shot HSE06": {"top": {"ionisation_energy": 6.02, "electron_affinity": 2.62}, "bottom": {"ionisation_energy": 4.22, "electron_affinity": 0.82}, "gap": 3.4}}, "r²SCAN+rVV10_sites": [{"what": "Sc", "depth_under_the_top_layer_A": 7.72, "coordination": 4.0, "bond_A": 2.024, "bader_charge_e": 1.85}]}, "in the bottom layer": {"search": "PET-MAD relaxed 352 starts, of which 0 left the phase, and r²SCAN+rVV10 relaxed 2. Of PET-MAD's starts, 4 came from the forms that like dopants or hosts take. The others ended +0.11 eV from this one.", "r²SCAN+rVV10_change_in_the_bonds_far_from_them_A": 0.0, "that_change_in_each_layer_from_the_top_A": [0.0, 0.0, 0.0, 0.0, 0.02, 0.04, 0.15], "solution_energy_eV_per_Sc": {"r²SCAN+rVV10": 1.603, "r²SCAN": 1.559, "PBEsol": 1.536, "LDA": 1.504, "one-shot HSE06": 1.514, "methods_agree_on_the_sign": "yes"}, "change_from_the_undoped_film_in_the_top's_vacuum_over_the_bottom's_eV": {"r²SCAN+rVV10": -0.11, "r²SCAN": -0.11, "PBEsol": -0.1, "LDA": -0.11}, "the_film's_own_edges_eV": {"r²SCAN+rVV10": {"top": {"ionisation_energy": 5.37, "electron_affinity": 2.55}, "bottom": {"ionisation_energy": 3.6, "electron_affinity": 0.78}, "gap": 2.82}, "one-shot HSE06": {"top": {"ionisation_energy": 6.02, "electron_affinity": 2.57}, "bottom": {"ionisation_energy": 4.25, "electron_affinity": 0.8}, "gap": 3.45}}, "r²SCAN+rVV10_sites": [{"what": "Sc", "depth_under_the_top_layer_A": 15.31, "coordination": 3.9, "bond_A": 2.012, "bader_charge_e": 1.86}]}}, "r²SCAN+rVV10_structure_with_the_dopants_in_the_top_layer": {"cell_A": [[6.203, 0.0, 0.0], [3.102, 5.372, 0.0], [0.0, 0.0, 32.9]], "fractional_positions": {"H": "0.5121 0.2028 0.7870; 0.2148 0.0238 0.7839; 0.1036 0.8344 0.7814; 0.6695 0.6619 0.2130; 0.1661 0.1652 0.2130; 0.6698 0.1651 0.2130", "N": "0.1392 0.9510 0.7647; 0.5395 0.1959 0.7564; 0.6204 0.6989 0.6999; 0.1534 0.1967 0.6969; 0.3277 0.8381 0.6226; 0.8303 0.3378 0.6221; 0.3469 0.3244 0.6221; 0.8407 0.8178 0.6217; 0.1707 0.6621 0.5464; 0.1680 0.1655 0.5464; 0.6721 0.1607 0.5463; 0.6658 0.6649 0.5459; 0.8353 0.3306 0.4705; 0.3361 0.3302 0.4705; 0.8362 0.8296 0.4704; 0.3345 0.8311 0.4703; 0.6686 0.6637 0.3948; 0.6689 0.1640 0.3948; 0.1682 0.1644 0.3948; 0.1687 0.6638 0.3942; 0.3365 0.8323 0.3188; 0.8323 0.8322 0.3188; 0.3367 0.3278 0.3187; 0.8351 0.3308 0.3187; 0.1684 0.6642 0.2447; 0.6682 0.6645 0.2441; 0.1686 0.1641 0.2440; 0.6683 0.1640 0.2440", "O": "0.9595 0.5884 0.7553; 0.2083 0.6421 0.6940; 0.7597 0.0949 0.6916", "Sc": "0.8107 0.3383 0.7296", "Al": "0.7441 0.8786 0.7281; 0.2395 0.3939 0.7274; 0.2883 0.8683 0.7129; 0.6605 0.6691 0.6430; 0.1632 0.1764 0.6409; 0.6844 0.1507 0.6395; 0.1739 0.6570 0.6393; 0.3338 0.8327 0.5653; 0.8337 0.3333 0.5651; 0.3393 0.3279 0.5649; 0.8367 0.8258 0.5647; 0.1695 0.6633 0.4892; 0.1686 0.1642 0.4892; 0.6699 0.1628 0.4892; 0.6677 0.6643 0.4890; 0.8352 0.3307 0.4135; 0.3351 0.3313 0.4133; 0.8362 0.8301 0.4133; 0.3345 0.8306 0.4132; 0.6675 0.6660 0.3378; 0.6676 0.1632 0.3378; 0.1703 0.1633 0.3378; 0.1685 0.6640 0.3366; 0.8350 0.3309 0.2623; 0.3287 0.8247 0.2613; 0.8476 0.8246 0.2613; 0.3289 0.3432 0.2613"}}, "notes_on_the_results": {"doubts": ["With the host's own atoms put back, the film with the dopants in the top layer relaxes in PET-MAD to 0.84 eV over the undoped film, so its values probably include a lasting rearrangement of the host or its protons."]}, "run_times": ["a crystal's r²SCAN+rVV10 relaxation in VASP, with steps from PET-MAD, 2 runs (2 to 4 atoms): 162 to 304 s each on 8 vCPUs (AMD EPYC).", "a search of the faces with the learned potential PET-MAD, 4 runs (14 to 65 atoms): 182 to 377 s each on 16 vCPUs (AMD EPYC, Intel Xeon).", "a film's r²SCAN+rVV10 relaxation in VASP, with steps from PET-MAD, 9 runs (65 atoms): 506 to 658 s each on 32 vCPUs (AMD EPYC, Intel Xeon).", "a search of the dopants' sites with the learned potential PET-MAD, 10 runs (65 atoms): 85 to 135 s each on 32 vCPUs (AMD EPYC, Intel Xeon).", "a search of the dopants' sites with the learned potential PET-MAD, 3 runs (65 atoms): 20 to 72 s each on 8 vCPUs (AMD EPYC, Intel Xeon).", "a film's single points in VASP, in r²SCAN+rVV10, r²SCAN, PBEsol and the LDA, with Bader's charges by critic2, 4 runs (65 atoms): 798 to 948 s each on 32 vCPUs (AMD EPYC, Intel Xeon).", "a film's one-shot HSE06 single point in VASP, after one in r²SCAN+rVV10, 4 runs (65 atoms): 595 to 753 s each on 16 vCPUs (AMD EPYC, Intel Xeon).", "a crystal's single points in VASP, in r²SCAN+rVV10, r²SCAN, PBEsol and the LDA, with Bader's charges by critic2, 3 runs (2 to 16 atoms): 181 to 229 s each on 8 vCPUs (AMD EPYC).", "a crystal's one-shot HSE06 single point in VASP, after one in r²SCAN+rVV10, 3 runs (2 to 16 atoms): 73 to 132 s each on 8 vCPUs (AMD EPYC)."]}